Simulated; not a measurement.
{"material": "amorphous Si₀.₆Ge₀.₄O₁.₄₅N₀.₃₆ on GaN", "family": "amorphous insulators on GaN and silicon carbide", "design": {"channel": "GaN", "host": "Si", "guest": "Ge", "share": 0.4, "nitrogen": 0.2}, "what": "band alignment of amorphous Si₀.₆Ge₀.₄O₁.₄₅N₀.₃₆ on GaN(0001)", "method": "The line-up is the mean of 10 stacks in r²SCAN, and the insulator's edges are the median of 6 vibrating cells in dielectric-dependent PBE0. All were quenched with the learned potential PET-MAD. The channel's edges are HSE06's, with spin–orbit coupling. The code is our DFT code, but for the channel's lattice and spin–orbit shift and the permittivity, which are VASP's. The interfaces are abrupt, with no interlayer. A stack has a gap if r²SCAN gives it over 0.3 eV at its one k-point. The others are averaged in, and the barriers are unsound if they are the majority. The optical permittivity is from r²SCAN in VASP.", "check_against_measurements": {"summary": "Barriers for holes were compared with 18 photoemission values from three groups, mostly of simple oxides on GaN. A change of insulator within one group's values was 0.63 eV off, against 1.03 eV for predicting no change, but among the metal oxides alone it was hardly better than predicting no change. Barriers for electrons failed the same check (1.6 eV off, no better than no change), and oxynitrides, the interface's own dipole and the other properties are unchecked.", "properties": {"barrier for holes": {"bar": "missed, with an error in a change of 0.63 eV, where 0.5 was allowed and predicting no change gives 1.03", "least_change_taken_as_resolved": "0.65 eV"}}, "failed": {"barrier for electrons": "an error in a change of 1.63 eV, against a bar of 0.50 and 1.60 for predicting no change"}}, "known_limit": "Against 12 measured cases on GaN and SiC, ten of this method's conduction edges were within about 0.8 eV, as often high as low. MgO's was about 3 eV too low, and that of an oxide of Al and Ti 1.5 eV too high. So a change in the barrier for electrons between insulators was no better than predicting none.", "caveats": ["By our own rule, a cell is partly crystallised if its cations' strongest Bragg peak is over half a perfect crystal's. Glassy ones have 0.15 to 0.4 of it, and some lie between.", "The hybrid's gaps of these glasses can miss those of real films by about 2 eV either way. Silica's is 9.9 eV against a measured 8.9 (Afanas'ev and Stesmans, 2000), and MgO's barriers on GaN are 2.3 eV for holes and 0.1 for electrons, against a measured 1.2 and 2.8 (Supardan and colleagues, 2019)."], "against_photoemission": "This very pair wasn't compared. In the check's SiO₂ on GaN, the barrier for holes is within 0.1 eV of the median of 2 series of measurements (whose values span 1.2 eV). Nitrogen moves the valence edge, and this design may miss by another amount.", "percent_of_stacks_with_a_gap": 30.0, "channel_gap_ev": 3.154, "values": {"electron_barrier_ev": null, "hole_barrier_ev": null, "insulator_gap_ev": 6.299, "density_g_cm3": 2.979, "optical_permittivity": 2.641}, "standard_errors_of_sampling": {"electron_barrier_ev": 0.274, "hole_barrier_ev": 0.281, "insulator_gap_ev": 0.211, "density_g_cm3": 0.06, "optical_permittivity": 0.039}, "partly_crystallised_but_counted_with_the_rest": {"stacks": "0 of 10", "cells_of_the_glass": "0 of 6"}, "definitions": "The barrier for holes is the channel's valence edge less the insulator's, and that for electrons is the insulator's conduction edge less the channel's. By our own rule, the glass's valence edge passes over one filled level for every 20 anions, which in oxides usually puts it 0.2 to 0.7 eV under the highest, and with nitrogen can put it further. Its conduction edge passes over up to as many empty levels that are spread over fewer than ten atoms.", "notes_on_the_results": {"why_null": "Most of this design's stacks have no gap, so charge can cross their interfaces and pin the line-up. The mean barriers are left null, as are those of each stack with no gap."}, "run_times": ["r²SCAN and HSE06 on the channel's crystal in our DFT code (4 atoms): 11 s on 16 vCPUs (Intel Xeon).", "melt, quench and vibrations of the glass with PET-MAD, 6 runs (118 atoms): 2,638 to 5,033 s each on 4 vCPUs (AMD EPYC).", "r²SCAN relaxation of the glass in our DFT code, 6 runs (118 atoms): 192 to 680 s each on 16 vCPUs (AMD EPYC, Intel Xeon).", "levels of the glass in our DFT code, once with HSE06 and twice with dielectric-dependent PBE0, 6 runs (118 atoms): 280 to 522 s each on 16 vCPUs (AMD EPYC, Intel Xeon).", "melt and quench of the insulator on the channel with PET-MAD, 10 runs (303 atoms): 642 to 4,480 s each on 16 vCPUs (AMD EPYC, Intel Xeon).", "r²SCAN relaxation of the stack in our DFT code, 10 runs (393 atoms): 382 to 1,134 s each on 16 vCPUs (AMD EPYC, Intel Xeon)."]}